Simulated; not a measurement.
{"formula": "SrYAgTe2Se", "space_group": "Cmcm", "property": "Seebeck coefficient against doping and temperature", "of": {"carriers": "electrons"}, "method": {"name": "Boltzmann equation at a constant relaxation time, on r²SCAN's bands with spin–orbit coupling and without rVV10", "program": "The DFT code and BoltzTraP2 26.3.1", "known_error": "In our only tests with gaps over 1 eV in r²SCAN, on three oxides and TiCoSb, whose gaps reach 2.2 eV, it fell short of all 14 measured coefficients, typically by a third. Our checks add no k-points between the lines that a note describes, so a value can occasionally be off by several times what they show, above all where many bands cross near an edge, as in a supercell."}, "notes": ["Each mass is that of one parabolic band with as many electrons and the same conductivity or Seebeck coefficient.", "The values without an axis are for grains of all orientations side by side.", "While one sign of carrier conducts, the coefficient depends on how the relaxation time changes with energy, and not on its length. The second set of values has scattering in proportion to the density of states, which in doped crystals missed measurements by more, nearly always falling short, and sometimes had the wrong sign.", "Doping only moves the Fermi level in the static crystal's bands, which is crude at 10²¹ per cm³. Phonon drag and polarons are left out, and whether the crystal can be so doped or so heated isn't calculated.", "The remaining notes are on the crystal's structure and ground state.", "r²SCAN+rVV10 puts Cu's and Ag's filled d levels too high, so such a compound's gap is typically 0.6 to 1.1 eV too narrow, and can close.", "With spin–orbit coupling a gap in r²SCAN+rVV10 is usually too narrow, so it needn't be nearer the real one than the gap without."], "caution": "Some of these results are doubtful; see the notes after them.", "structure": {"cell": {"a": 4.375, "b": 14.471, "c": 10.811}, "sites": [["Ag", "4c", 0, 0.4767, 0.25], ["Sr", "4c", 0, 0.7384, 0.25], ["Y", "4a", 0, 0, 0], ["Te", "8f", 0, 0.3539, 0.0546], ["Se", "4c", 0, 0.0815, 0.25]], "relaxed_in": "r²SCAN+rVV10", "starting_structure": "a calculated one from the Open Quantum Materials Database"}, "values": {"net_doping_per_cm3": [1e+18, 1e+19, 1e+20, 1e+21], "seebeck_coefficient_microvolt_per_K": {"300 K": [-433, -241, -89, -30], "600 K": [-532, -336, -159, -55], "900 K": [-583, -397, -211, -75]}, "seebeck_coefficient_with_scattering_by_density_of_states_microvolt_per_K": {"300 K": [-382, -193, -52, -13], "600 K": [-471, -276, -102, -24], "900 K": [-516, -328, -144, -35]}, "seebeck_coefficient_by_axis_microvolt_per_K": {"a": {"300 K": [-436, -244, -93, -36], "600 K": [-540, -344, -169, -64], "900 K": [-599, -411, -226, -86]}, "b": {"300 K": [-431, -239, -85, -10], "600 K": [-523, -327, -146, -23], "900 K": [-557, -376, -187, -37]}, "c": {"300 K": [-425, -233, -79, -20], "600 K": [-516, -320, -142, -37], "900 K": [-562, -375, -189, -56]}}, "conductivity_over_relaxation_time_1e18_per_ohm_m_s": {"300 K": [0.048, 0.48, 4.5, 35], "600 K": [0.046, 0.45, 4.3, 34], "900 K": [0.043, 0.43, 4.1, 33]}, "conductivity_over_relaxation_time_by_axis_1e18_per_ohm_m_s": {"a": {"300 K": [0.079, 0.79, 7.8, 76], "600 K": [0.078, 0.78, 7.7, 75], "900 K": [0.078, 0.77, 7.6, 72]}, "b": {"300 K": [0.039, 0.38, 3.5, 16], "600 K": [0.035, 0.35, 3.3, 16], "900 K": [0.032, 0.31, 2.9, 15]}, "c": {"300 K": [0.027, 0.27, 2.3, 12], "600 K": [0.023, 0.23, 2.1, 11], "900 K": [0.02, 0.2, 1.8, 11]}}, "undoped_seebeck_coefficient_microvolt_per_K": {"600 K": 23, "900 K": -9}, "undoped_seebeck_coefficient_with_scattering_by_density_of_states_microvolt_per_K": {"600 K": 19, "900 K": -60}, "undoped_seebeck_coefficient_by_axis_microvolt_per_K": {"a": {"600 K": -68, "900 K": -111}, "b": {"600 K": 212, "900 K": 185}, "c": {"600 K": -35, "900 K": -41}}, "undoped_conductivity_over_relaxation_time_1e18_per_ohm_m_s": {"600 K": 0.00012, "900 K": 0.0069}, "undoped_conductivity_over_relaxation_time_by_axis_1e18_per_ohm_m_s": {"a": {"600 K": 0.00018, "900 K": 0.011}, "b": {"600 K": 0.00011, "900 K": 0.0064}, "c": {"600 K": 5.6e-05, "900 K": 0.0031}}, "undoped_carriers_of_each_sign_per_cm3": {"600 K": 1200000000000000.0, "900 K": 8.3e+16}, "fermi_level_above_the_conduction_band_bottom_eV": {"300 K": [-0.06, 0.0, 0.11, 0.42], "600 K": [-0.19, -0.06, 0.09, 0.41], "900 K": [-0.33, -0.15, 0.05, 0.4]}, "conductivity_mass_in_electron_masses": {"300 K": [0.58, 0.59, 0.62, 0.81], "600 K": [0.62, 0.62, 0.65, 0.83], "900 K": [0.66, 0.66, 0.69, 0.86]}, "seebeck_mass_in_electron_masses": {"300 K": [0.62, 0.63, 0.67, 1.0], "600 K": [0.67, 0.68, 0.71, 0.93], "900 K": [0.73, 0.73, 0.76, 0.87]}, "highest_power_factor_over_relaxation_time_1e10_W_per_m_K2_s": {"300 K": 3.7, "600 K": 12, "900 K": 22}, "doping_at_that_power_factor_per_cm3": {"300 K": 5e+19, "600 K": 5e+20, "900 K": 4e+20}, "seebeck_coefficient_at_that_power_factor_microvolt_per_K": {"300 K": -121, "600 K": -82, "900 K": -121}, "with_a_coefficient_of_at_least_100_microvolt_per_K": {"highest_power_factor_over_relaxation_time_1e10_W_per_m_K2_s": {"600 K": 12}, "doping_at_that_power_factor_per_cm3": {"600 K": 3e+20}, "seebeck_coefficient_at_that_power_factor_microvolt_per_K": {"600 K": -102}}, "gap_of_these_bands_eV": 1.06}, "ground_state": {"method": "r²SCAN+rVV10", "program": "dft", "energy_above_hull_meV_per_atom": 27, "magnetic_order": "none"}, "notes_on_the_results": {"notes": ["The undoped crystal's own electrons and holes change the coefficient by 10 μV/K or more up to 10¹⁸ per cm³ at 900 K, and the second set's often at heavier doping and lower temperature too. Those values hang on the gap, and on giving electrons and holes the same relaxation time. r²SCAN usually makes a gap too narrow. HSE06 gives these bands a gap of 1.37 eV.", "The bands have a gap of 1.06 eV, against a gap of 1.24 eV without spin–orbit coupling.", "Within 0.3 eV of their bottom, the conduction bands have minima at the zone-boundary point k = (0, 1, 0) (one valley). Here k is in the reciprocal axes of the conventional cell. Valleys with a barrier of under 15 meV between them count as one. Where two bands cross, the interpolation can make the crossing look like a valley.", "The sums count the calculated bands' states within 1.2 eV of the band edges, with BoltzTraP2's limit on the Fermi function's argument (fd._FD_XMAX) set to 60. For the second set, our script finds the mean squared velocity at each energy in bins of 0.005 meV, on up to eight randomly shifted k-meshes.", "BoltzTraP2 interpolated the bands from 293 k-points that symmetry leaves distinct, and misses further points near the edges by about 1 meV. The crystal's lattice planes lie up to 10.8 Å apart, so each k-point near a band edge was put on a line of 12 across the zone, at right angles to those planes. As a check, the sums were repeated with lines of half as many, and with a Fourier series that is smoother from one line to the next, each time with other random shifts. That changes the given tables of Seebeck coefficients and conductivities by 4% or less, with a coefficient's size taken as at least 86 μV/K and at most 500.", "The undoped values hang on the gap, and the coefficient above all on the assumption that electrons and holes have the same relaxation time. At 600 and 900 K they hold only for a perfect crystal, since a real one's defects can outnumber so few carriers. At 300 K so few carriers cross the gap that they aren't given.", "The highest power factor is sought among the dopings of 10¹⁷ to 10²¹ per cm³ that give the coefficient the carriers' own sign, and leave the Fermi level within 0.5 eV of the gap. At 600 K its coefficient is under 100 μV/K in size, so the carriers' own conduction of heat would leave a poor thermoelectric."]}, "run_times": {"this_property": ["r²SCAN single point, 2 runs (12 atoms): 15 s (48 k-points) and 19 s (120 k-points) on 4 vCPUs (AMD EPYC).", "r²SCAN single point with band energies (12 atoms, 48 k-points, bands at 52 k-points): 8 s on 16 vCPUs (AMD EPYC).", "r²SCAN single point with band energies (12 atoms, 48 k-points, bands at 8 k-points): 14 s on 4 vCPUs (AMD EPYC).", "r²SCAN+SOC single point with band energies, 3 runs (12 atoms, 48 k-points): from 46 s (bands at 74 k-points) to 81 s (bands at 55 k-points) on 16 vCPUs, summing to 2.9 min.", "r²SCAN+SOC single point with band energies (12 atoms, 48 k-points, bands at 178 k-points): 3.0 min on 16 vCPUs (Intel Xeon).", "BoltzTraP2, band interpolation and Boltzmann transport, 3 runs (12 atoms, 9 bands): from 12 s (206 irreducible k-points) to 17 s (293 irreducible k-points) on 4 vCPUs, summing to 42 s.", "BoltzTraP2, band interpolation and search for valleys (12 atoms, 9 bands, 121 irreducible k-points): 3 s on 4 vCPUs (AMD EPYC).", "Together these used 1.7 vCPU-hours."]}}